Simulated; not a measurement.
{"formula": "SrCu2Zn3", "space_group": "P6/mmm", "property": "relaxed structure and formation energy", "method": {"name": "r²SCAN", "program": "dft", "known_error": "On alloys and other crystals with few anions or none in our tests, it missed measured formation enthalpies by 0.05 eV per atom and volumes by 1.5% on average. Its competing phases and elements may have used any of our builds. Put on one zero, their energies agreed within 0.13 meV per atom in nine of ten, but about one magnetic run in fifty ended in another state."}, "notes": ["A learned potential took the relaxation's first steps, and DFT finished it. No distortion of lower symmetry was looked for, except any that an order of spins or orbitals brings, so the crystal may be unstable against one.", "The hull is built from a list of measured and predicted phases of these elements, in the same method. Most of those were relaxed by a learned potential and then loosely by DFT, which in a few left the potential's cell as it was.", "In our tests the cohesive energies of 22 transition metals missed by 0.4 eV per atom on average, and a compound carries its elements' errors in proportion.", "The states at the Fermi level are averaged over about 0.1 eV.", "The formation energy is relative to fcc Sr (ferromagnetic in r²SCAN, unlike the real metal; the moments lower that metal by about 8 meV per Sr atom), fcc Cu and hcp Zn."], "structure": {"cell": {"a": 5.392, "c": 4.094}, "sites": [["Sr", "1a", 0, 0, 0], ["Cu", "2c", "1/3", "2/3", 0], ["Zn", "3g", 0.5, 0, 0.5]], "relaxed_in": "r²SCAN", "before_relaxation": {"source": "a calculated one from the Alexandria database", "space_group": "P6/mmm", "cell": {"a": 5.426, "c": 4.191}, "sites": [["Sr", "1a", 0, 0, 0], ["Cu", "2c", "1/3", "2/3", 0], ["Zn", "3g", 0.5, 0, 0.5]]}}, "values": {"formation_energy_eV_per_atom": -0.181, "energy_above_hull_meV_per_atom": 28, "cohesive_energy_eV_per_atom": 2.51, "band_gap_eV": 0.0, "states_at_fermi_level_per_eV_per_atom": 0.53, "unenhanced_sommerfeld_coefficient_mJ_per_K2_per_mol_of_atoms": 1.26, "density_g_per_cm3": 6.62, "volume_Å3_per_atom": 17.18, "magnetic_order": "none", "dimensions_of_bonding": 3, "is_polar": false, "nearest_neighbours_Å": {"Cu–Zn": 2.57, "Sr–Cu": 3.11}, "neighbours": {"Sr": "6 Cu at 3.11 Å and 12 Zn at 3.39 Å", "Cu": "6 Zn at 2.57 Å, 3 Sr at 3.11 Å and 3 Cu at 3.11 Å", "Zn": "4 Cu at 2.57 Å, 4 Zn at 2.70 Å and 4 Sr at 3.39 Å [icosahedron]"}, "lowest_mixture_of_other_formulas": [{"formula": "SrCu2Zn", "space_group": "R-3m", "share_of_atoms": 0.444, "formation_energy_eV_per_atom": -0.161, "structure_is_from": "OQMD"}, {"formula": "SrCu4Zn9", "space_group": "I4/mcm", "share_of_atoms": 0.389, "formation_energy_eV_per_atom": -0.194, "structure_is_by_analogy": true}, {"formula": "SrZn5", "space_group": "Pnma", "share_of_atoms": 0.167, "formation_energy_eV_per_atom": -0.26, "structure_is_from": "the Materials Project"}], "energy_above_that_mixture_meV_per_atom": 9}, "notes_on_the_results": {"notes": ["The crystal lies 28 meV per atom above another structure of this formula, one from Alexandria in space group Cmcm. That structure has a formation energy of −0.209 eV per atom and 17.7 Å³ per atom, and is listed with 12 atoms in its primitive cell. On its own mesh of k-points, that structure's gap is zero in r²SCAN.", "No lower state came from starting with parallel or opposed spins."]}, "run_times": {"relaxation_and_ground_state": ["The learned potential PET-MAD, first guess at the structure, which DFT may not use (6 atoms): 12 s on 4 vCPUs (AMD EPYC).", "r²SCAN single point, 12 runs: from 11 s (6 atoms, 441 k-points, light settings) to 27 s (12 atoms, 245 k-points, spin-polarised, light settings) on 4 vCPUs (Intel Xeon), summing to 3.5 min.", "r²SCAN single point, 2 runs (12 atoms, spin-polarised, light settings): 12 s (216 k-points) and 14 s (240 k-points) on 16 vCPUs (Intel Xeon).", "r²SCAN relaxation, 2 runs (6 atoms): 20 s (441 k-points, 5 steps) and 33 s (972 k-points, 4 steps) on 4 vCPUs (Intel Xeon).", "r²SCAN single point with band energies (6 atoms, 640 k-points, bands at 171 k-points): 14 s on 4 vCPUs (Intel Xeon).", "Together these used 26 vCPU-minutes."]}}